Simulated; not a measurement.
{"formula": "ScNiSb2", "space_group": "P4/nmm", "property": "optical response and colour of a metal", "method": {"name": "r²SCAN", "program": "dft", "known_error": "In our tests on 21 metals, its reflectance near 633 nm missed the measured one by 4 percentage points in the median, but by 19 to 28 in copper, TiN and AuAl₂, and in an earlier test by 38 in VN."}, "notes": ["The spectrum is that of independent particles, without local fields or spin–orbit coupling. The free electrons' damping isn't calculated, but taken as 0.1 eV. The transitions between bands are smeared by 0.1 eV, and their lifetimes, which would smooth peaks and dips, are left out.", "A reflectance is a flat surface's at normal incidence, and the colour is that of its mirror reflection in daylight. They and ε are means over polarisations. The film is free-standing and has that mean ε, and the sunlight is AM1.5G. The sphere is far smaller than the wavelength, and a value for a range is a mean over photon energy.", "The lowest plasmon is taken as the first energy at which ε₁ rises through zero with an ε₂ under 2, or under 5 if that zero is sharp. The strongest peak of energy loss can lie far higher. Over 8 eV ε₁ often grazes zero, so the plasmon can be many eV wide, and another zero could have counted. Its energy hasn't been tested against measurement."], "structure": {"origin_choice": 2, "cell": {"a": 4.26, "c": 8.967}, "sites": [["Sc", "2c", 0.25, 0.25, 0.2382], ["Ni", "2a", 0.75, 0.25, 0], ["Sb", "2b", 0.75, 0.25, 0.5], ["Sb", "2c", 0.25, 0.25, 0.8513]], "relaxed_in": "r²SCAN", "starting_structure": "a calculated one from the Alexandria database"}, "values": {"unscreened_plasma_energy_of_free_electrons_eV": 4.43, "least_unscreened_plasma_energy_over_polarisations_eV": 2.92, "polarisation_of_plasmon_and_onset": "across c", "lowest_plasmon_eV": 16.12, "interband_onset_eV": null, "reflectance_percent": {"450 nm": 53, "550 nm": 58, "633 nm": 58, "650 nm": 58}, "permittivity_at_633_nm": {"ε1": -5.0, "ε2": 22}, "interband_ε2": {"0.5 eV": 98, "0.75 eV": 52, "1 eV": 31, "1.25 eV": 25, "1.5 eV": 19, "2 eV": 21, "3 eV": 12, "5 eV": 8.3}, "plasmonic_quality_−ε1/ε2_at_633_nm": 0.23, "colour_CIELAB": {"L*": 81, "a*": -1, "b*": 5, "C*": 5}, "sunlight_absorbed_by_an_opaque_piece_percent": 37, "daylight_through_a_10_nm_film_percent": 25, "width_of_hyperbolic_range_eV": 0.0, "absorption_of_a_small_sphere_in_water_um2_per_um3": {"400 to 700 nm": 16, "700 to 1350 nm": 5.5}, "mean_interband_ε2_from_800_to_2500_nm": 40}, "ground_state": {"method": "r²SCAN", "program": "dft", "energy_above_hull_meV_per_atom": 159, "magnetic_order": "none"}, "notes_on_the_results": {"notes": ["The free electrons' plasma energy is 4.43 eV (5.0 across c and 2.9 along c). The plasmon is given for light polarised across c, where the crystal conducts best. With the transitions between bands, the lowest plasmon lies at 16.12 eV, where that polarisation's ε₁ rises through zero and ε₂, with the free electrons' part, is 0.42.", "For light polarised across c, the ε₂ of the transitions between bands is already over 1 at 0.3 eV, the lowest energy that is looked at, so no onset is given. A clear window, in which it stays under 1 just above the plasmon, is looked for only where the plasmon lies under 5 eV.", "At 633 nm, by axis, ε is −8.7 + 25i across c and 2.5 + 15i along c. Depending on the polarisation, it reflects 64% across c and 47% along c, a contrast of 18 points by the unrounded values.", "The absorption of a small sphere of it in water has no strong, clear peak between 0.5 and 5 eV, but rises to 58 μm² per μm³ by 5 eV. The sphere's plasmon needs ε₁ near −3.5 and a small ε₂.", "From 1.39 eV to 3.90 eV, ε₁ is negative for one polarisation and positive for another, and that is the widest of several such stretches. But to count as hyperbolic it has to be larger in size than ε₂ in both, and no such range is 0.05 eV wide. Within that stretch it comes nearest at 3.00 eV, where ε is −4.4 + 11i across c and 3.3 + 14i along c."]}, "run_times": {"this_property": ["r²SCAN single point with independent-particle optics (8 atoms, 384 k-points, 192-point k-mesh for the optics, 129 bands, k·p interpolation between the k-points): 87 s on 4 vCPUs (Intel Xeon)."]}}